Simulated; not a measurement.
{"film": "amorphous In–Ga oxide (In:Ga = 1:1)", "defect": "an oxygen vacancy", "method": "Plane-wave PAW DFT in VASP 6.6.1, with the potentials In_d, Ga_d_GW, Zn, O and H, at 450 eV, in a periodic amorphous cell of about 72 metal atoms, made self-consistent at the one k-point (¼, ¼, ¼). Each run begins with a rough one in PBEsol, which in a charged cell gives a BRMIX warning, as it starts from neutral atoms. Every run is a single point at a structure that r²SCAN relaxed in our DFT code, in a cell that a learned potential had quenched. A defect's structure is a minimum from a search about one site. It needn't be the lowest there, nor its charge the stable one. The cell has one defect for about 100 O, and a uniform background cancels any charge. Its O are matched to the perfect film's by the least movement, which also names any vacant site, and a distance from the defect is from the nearest of that site and its H. r²SCAN and LAK are meta-GGAs, and HSE06 is a screened hybrid. A shift is a core electron's binding energy, as XPS sees it, less its element's mean in the perfect cell. An initial-state shift has no hole, and is that of the depth of r²SCAN's 1s level, for the metals too. A shift with the hole comes from the cost in total energy of taking an electron from one atom's O 1s, In 3d, Ga 2p or Zn 2p shell and out of the cell, while the valence electrons relax, without spin, and the atoms and the other core electrons are held. That cost less the 1s level's depth is set against its mean over eight O, or two atoms of that metal, drawn at random from the perfect cell, and the difference is added to the initial-state shift. A defect's cell is aligned with the perfect one on the levels of the half of the atoms that lie furthest from the defect. The atoms described are any hydroxyl's O, the nearest metal to any H on metal and, where electrons are trapped, the nearby metal or pair of metals whose spheres gain most s electrons in r²SCAN. Beside an H, those must also match the metals that hold the electrons in our DFT code. If that leaves no O or no metal, the most changed one is added, which is that within 4 Å whose 1s level the defect moves most, up or down. In, Ga and Zn count as bonded to O within 2.65, 2.35 and 2.5 Å, and to H within 2.45, 2.2 and 2.25, and H to O within 1.3.", "film's_making": "The film is modelled by 8 cubic, periodic and stoichiometric cells of 180 atoms, with no surface and no hydrogen of their own. A learned potential cooled each from a melt, at 10 K/ps from 1,900 to 700 K, at no pressure. r²SCAN relaxed the cells to zero pressure, though a cube keeps a shear stress of about 1 GPa, and aged them: it put a vacancy (neutral, and +2) or a proton at each O, or a hydride beside each metal atom, relaxed, undid that and relaxed again, and kept any form that was over 0.04 eV lower with no O–O or metal–metal bond. A wider search can still find lower ones. A sputtered or ALD film isn't made so, and its structure may differ.", "known_errors": "An initial-state shift can have the wrong sign beside a defect: in our first 450 or so defects, r²SCAN's hole added 0.4 to 1.0 eV at a hydroxyl, and took 0.3 to 1.0 eV from a metal with trapped electrons, 0.2 ± 0.1 from a hydride's metal and 0.1 ± 0.2 from an O beside a vacancy. Beside a charged defect that was alone, with no free carriers, the shifts would be roughly 0.2 eV higher for each positive charge and lower for each negative one, which can be 100% of them, and that isn't added. The few drawn atoms leave the zero of the shifts with a hole unsure by about 0.04 eV, or 8% of a shift of 0.5 eV. In five defects' cells, a cutoff of 600 eV or four k-points moved r²SCAN's shifts by at most 0.01 eV, or 2% of their mean size. Between gases, such shifts were within about 5% of those of PySCF with all electrons, though each metal had only two or three gases. No larger cell was tried, and no second code has repeated a film.", "lab_check": "Against hydroxyls' measured O 1s shifts in eight crystalline hydroxides and oxyhydroxides, r²SCAN's were 14% (0.16 eV) off on average, mostly too small, which passes our bar of 25%. LAK's and HSE06's were 12% off. In amorphous InGaZnO₄, ZnGa₂O₄ and ZnAl₂O₄, seven separations of O 1s from a metal's line, less the same in that metal's own oxide, were 92% (0.23 eV) off in r²SCAN, which misses that bar, though the sources themselves scatter by 0.1 to 0.3 eV. The shifts of metal–metal bonds in GaSe and InSe had the right sign and were 33% too small, but are too few for a test. No shift at a vacancy or a hydride was checked.", "series": "XPS shifts: oxygen vacancies in amorphous In–Ga oxide (In:Ga = 1:1)", "cell": {"name": "cell 5, site 135", "atoms_with_no_defect": "In36 Ga36 O108", "side_Å": 13.21, "film's_density_g/cm³": 6.02}, "charge": "+2", "metals_about_the_vacant_site_in_the_perfect_film": "In4", "atoms_within_4_Å_of_the_defect_or_described_below,_by_their_numbers_in_this_cell,_xyz_in_Å": "the vacant site: 0.00 0.00 0.00; O 148: 1.40 -0.73 -0.44; O 130: -0.23 1.90 -0.38; O 78: -1.97 -0.46 -0.64; In 9: 1.64 1.33 0.21; In 30: 0.55 -1.62 1.41; In 27: -0.22 -1.24 -1.83; In 31: -1.78 1.06 0.85; O 91: -0.67 -0.19 2.17; O 135: -0.35 -2.98 -0.01; O 168: 1.14 1.84 2.29; O 106: -1.65 0.97 -2.75; Ga 39: -1.30 2.59 -1.81; Ga 61: 3.03 -1.87 -0.14; O 164: 2.38 2.07 -1.66; O 160: 0.75 -0.41 -3.49; O 163: 2.63 -1.92 1.63; In 21: -2.61 -2.56 -0.31; Ga 49: -3.23 0.02 -2.08; O 157: -2.69 2.71 -0.43; O 96: -1.89 -2.48 -2.36; O 146: -1.67 2.92 2.13", "atoms": [{"line": "O 1s of atom 148", "is": "the most changed O within 4 Å", "neighbours_(and_how_many_O_each_metal_has)": "Ga at 2.01 Å (4 O), In at 2.17 Å (5 O), In at 2.19 Å (6 O), In at 2.22 Å (5 O)", "from_the_defect_Å": 1.63, "in_the_perfect_film": "Ga at 1.87 Å (4 O), In at 2.22 Å (6 O), In at 2.23 Å (5 O), In at 2.45 Å (6 O)", "moved_from_there_Å": 1.1, "initial-state_shift_in_r²SCAN_eV": 0.8, "of_which_the_change_from_the_perfect_film_eV": 0.97, "shift_with_the_hole_eV": {"r²SCAN": 0.6, "LAK": 0.63, "HSE06": 0.64}}, {"line": "In 3d of atom 27", "is": "the most changed metal within 4 Å", "neighbours": "O at 2.09, 2.14, 2.19, 2.26, 2.34 and 2.52 Å; nearest metal In at 3.13 Å", "from_the_defect_Å": 2.22, "in_the_perfect_film": "O at 2.10, 2.12, 2.13, 2.22, 2.26 and 2.55 Å; nearest metal Ga at 3.17 Å", "moved_from_there_Å": 0.4, "initial-state_shift_in_r²SCAN_eV": 0.53, "of_which_the_change_from_the_perfect_film_eV": 0.42, "shift_with_the_hole_eV": {"r²SCAN": 0.41, "LAK": 0.47, "HSE06": 0.43}}], "other_atoms_within_4_Å": {"columns": "the atom (and its neighbours), its distance from the defect in Å, its initial-state shift in r²SCAN, and the change in that from the perfect film, in eV", "rows": ["O 130 (In2Ga, was InGa2) 1.95 -0.33 0.15", "O 78 (In3Ga, was In2Ga) 2.12 0.02 0.86", "In 9 (5 O, was 6 O) 2.12 0.25 0.23", "In 30 (5 O) 2.22 0.00 0.13", "In 31 (6 O) 2.24 -0.23 -0.18", "O 91 (In2Ga) 2.28 0.25 0.68", "O 135 (In5) 3.00 0.26 0.06", "O 168 (In2Ga) 3.16 0.09 0.21", "O 106 (Ga3) 3.35 -0.13 -0.23", "Ga 39 (6 O) 3.42 0.17 0.22", "Ga 61 (4 O) 3.56 0.14 0.27", "O 164 (In2Ga) 3.56 0.12 0.38", "O 160 (In2Ga) 3.59 -0.10 0.24", "O 163 (InGa2) 3.64 -0.36 -0.10", "In 21 (6 O) 3.67 -0.43 0.18", "Ga 49 (5 O, was 4 O) 3.84 0.22 0.34", "O 157 (InGa3) 3.84 0.19 -0.13", "O 96 (In4, was In3) 3.91 -0.37 -0.02", "O 146 (In2Ga2) 3.99 0.28 -0.19"]}, "initial-state_shifts_in_r²SCAN_of_the_cell's_107_O": {"mean_change_from_the_perfect_film_of_the_13_within_4_Å_eV": 0.22, "greatest_eV": {"here": 0.92, "at_the_same_sites_in_the_perfect_film": 0.98}, "number_over_+0.8_eV": {"here": 4, "at_the_same_sites_in_the_perfect_film": 2}}, "rough_addition_to_the_shifts_beside_the_defect_if_it_were_alone,_with_no_background_or_free_carriers,_as_a_point_charge_in_the_film's_calculated_static_permittivity_eV": 0.39, "mean_seconds_for_one_hole_on_16_vCPUs,_with_the_last_two_starting_from_r²SCAN's_orbitals": {"the start in PBEsol": 285, "r²SCAN": 462, "LAK": 642, "HSE06": 3022}, "run_times": ["r²SCAN ground state, with core levels and field gradients, in VASP, 2 runs (179 to 180 atoms): 792 to 865 s each on 16 vCPUs (AMD EPYC, Intel Xeon).", "single points with a core hole in r²SCAN, then LAK, then HSE06, in VASP, 2 runs (179 atoms): 4,389 to 4,440 s each on 16 vCPUs (AMD EPYC).", "LAK ground state, with core levels and field gradients, in VASP (179 atoms): 1,130 s on 16 vCPUs (AMD EPYC).", "HSE06 ground state, with core levels and field gradients, in VASP (179 atoms): 4,099 s on 16 vCPUs (AMD EPYC)."]}